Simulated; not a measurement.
{"formula": "AgMgCrF6", "space_group": "P-31c", "property": "effective masses", "method": {"name": "r²SCAN+U without spin–orbit coupling or phonons, as the bare bands' conductivity masses, averaged over each edge's carriers at 300 K", "program": "The DFT code and BoltzTraP2 26.3.1"}, "notes": ["A carrier's mass is the harmonic mean over directions.", "The distance to the next band is the least at one k-point, among the states within 0.1 eV of the edge.", "A density-of-states mass is that of one band with both spins which would hold as many carriers.", "Spin–orbit coupling splits a degenerate valence top, and can make the holes' density-of-states mass lighter.", "The moments are held in their order, which a real crystal may have lost at 300 K. Another order, even of nearly the same energy, can halve or double a heavy mass.", "These masses can depend strongly on the U, and with the same U two codes differed by a quarter in one of our tests. Real carriers in such a crystal may hop as small polarons, which are left out.", "Coordinates of k are in the reciprocal axes of the conventional cell.", "The remaining notes are on the crystal's structure and ground state.", "In our tests on five chlorides and bromides, the gap in r²SCAN with a U was up to 1.5 eV too narrow. We have tested no fluoride, whose gap may be several eV too narrow.", "r²SCAN+U can choose the wrong magnetic order, or give one to a crystal that really has none."], "caution": "Some of these results are doubtful; see the notes after them.", "values": {"electron_mass_mₑ": 8.0, "electron_masses_by_direction_mₑ": {"in the ab plane": 10, "along c": 5.4}, "electron_density_of_states_mass_mₑ": 11, "effective_density_of_conduction_states_at_300_K_per_cm3": 9.3e+20, "conduction_bottom_at": "near k = (0.45, −0.23, 0.34)", "distance_to_the_next_conduction_band_of_its_spin_eV": 0.0, "distance_to_the_conduction_bottom_of_the_other_spin_eV": 0.4, "hole_mass_mₑ": 10, "hole_masses_by_direction_mₑ": {"in the ab plane": 17, "along c": 5.8}, "hole_density_of_states_mass_mₑ": 13, "effective_density_of_valence_states_at_300_K_per_cm3": 1.2e+21, "valence_top_at": "Γ", "distance_to_the_next_valence_band_of_its_spin_eV": 0.0, "distance_to_the_valence_top_of_the_other_spin_eV": 0.08}, "structure": {"cell": {"a": 5.214, "c": 10.305}, "sites": [["Ag", "2b", 0, 0, 0], ["Mg", "2c", "1/3", "2/3", 0.25], ["Cr", "2d", "2/3", "1/3", 0.25], ["F", "12i", 0.0106, 0.3743, 0.6487]], "relaxed_in": "r²SCAN+U (U = 1 eV on Cr)", "starting_structure": "a calculated one from the Alexandria database"}, "ground_state": {"method": "r²SCAN+U", "program": "dft", "energy_above_hull_meV_per_atom": 32, "magnetic_order": "ferromagnetic", "kind_of_order_is_decided_in_this_method": false}, "notes_on_the_results": {"notes": ["Two bands of one spin meet at the valence top.", "The remaining notes are on the crystal's structure and ground state.", "The magnetic order is undecided, since the lowest states are too close to rank with confidence.", "The gap depends on the order: in r²SCAN+U and on the same k-points, another state, with opposed spins and no net moment, has a gap that is 0.12 eV wider."], "on_the_method": {"known_error": "We have no test on magnets or on bands as narrow as its electrons' and holes', whose masses depend strongly on the functional and the U, and whose real carriers often hop as small polarons."}}, "run_times": {"this_property": ["r²SCAN+U single point with band energies, 6 runs (18 atoms, 196 k-points, spin-polarised): from 10 s (bands at 1 k-point) to 52 s (bands at 320 k-points) on 16 vCPUs (AMD EPYC), summing to 3.0 min.", "BoltzTraP2, band interpolation and Boltzmann transport (18 atoms, 14 bands, 335 irreducible k-points): 9 s on 4 vCPUs (Intel Xeon).", "Together these used 48 vCPU-minutes."]}}